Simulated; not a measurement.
{"pair": "Li–Pb", "atomic_numbers": [3, 82], "series": ["Short-range repulsion between Li and another atom", "Short-range repulsion between Pb and another atom"], "about": "The energy of two neutral atoms as they're pushed together, over that of the separate atoms in the same method. It sets how an ion scatters and slows in plasma etching, sputtering and implantation. Each value is that of the lowest electronic state found with the nuclei at rest. A real collision can be too fast to stay in that state, and can eject electrons, and in a solid the neighbours change the last few eV.", "method": "All-electron calculations in PySCF, spin-unrestricted, with scalar relativity (spin-free X2C), Gaussian nuclei, density fitting and no spin–orbit coupling. The basis is Dyall's uncontracted all-electron triple-zeta one, to which we added even-tempered diffuse functions, and d and f functions in its gaps. It has no counterpoise correction. Of the functionals, r²SCAN is the main one, and only ωB97M-V has a term for dispersion.", "search": "At each distance r²SCAN searched the spins and the numbers of filled σ, π, δ and φ orbitals, in the like double-zeta basis, with real orbitals and the symmetry C2v. It moved one electron at a time, tried the neighbouring distances' configurations and orbitals, and tried opposite spins on the two atoms. The other methods ranked up to twelve of its configurations within 2 eV of its lowest, in that basis. Its own lowest few and each of theirs were then run in the triple-zeta basis, where each method gives its lowest. They all start from r²SCAN's orbitals, so they can miss a state that it puts higher or lacks, as where Hartree–Fock would part the two spins further, or slide into another of the same symmetry. No solution's stability was tested, so one may be a saddle point, and too high. For each free atom, up to eight within 2 eV were run in every method. A d-block atom was also run from every high-spin filling of its s and d orbitals, and of their hybrids. Under about 100 eV, Hartree–Fock then made a like search of its own for the pair, and gives the lower of its two results. MP2 and CCSD(T) weren't run on that search's states.", "correlated_methods": "CCSD(T) is unrestricted MP2 in the triple-zeta basis, plus the difference between CCSD(T) and MP2 in the double-zeta one, without its highest empty orbitals. For the pair it's the lowest over the configurations that are lowest in r²SCAN, ωB97M-V or MP2. A run with an amplitude over 0.6 has broken down, and isn't counted, for the pair or for an atom. CCSD(T) also needs the same Hartree–Fock determinant in both bases. So under 100 eV it isn't given where a jump in the difference between their MP2 correlation energies suggests otherwise, as at about 0.2% of points. MP2 and CCSD(T) correlate the outer 23 of the 85 electrons, and are given only at distances where a gap still lies between those and the rest. In MP2 tests of four heavy pairs that freeze shallow shells, that raised the repulsion by up to 4% at 20 to 110 eV, and by up to 16% at a few eV.", "formulas": "ZBL, Kr–C and Molière aren't calculations of this pair. They're the general screened Coulomb formulas that simulators of sputtering and implantation use, with the last two on Firsov's screening length, as in SDTrimSP's manual (Mutzke et al., report IPP 2019-02).", "numerical_checks": "A sample of 89 pairs was searched again, about twice as widely. Atoms with open d shells are the hardest to search, and there is one such atom in 39 of those pairs, and two in 14. Of the sample's 1845 distances, the second search was over 0.05 eV lower at 5 (at worst by 0.08 eV, for Mg–La at 2.2 Å, or 4% of its energy of 2.11 eV), and the first at 4 (at worst by 0.12 eV, for Br–Zr at 2 Å, or 7.1% of its energy of -1.67 eV). At 24 test geometries of 12 pairs, a much finer grid, exact integrals on the same density, and dropping fewer nearly dependent functions each moved r²SCAN's repulsion by at most 0.004 eV, and at most 0.7%.", "lab_check": "This sort of pair hasn't been checked against measurements, which we have only for pairs of noble gases. Pairs of noble gases missed our check against 26 curves of 14 pairs, which were fitted to the scattering of fast beams between 1954 and 1974, and mostly come from one review (Leonas, Sov. Phys. Usp. 15, 266 (1973)). At the middles of those curves, from 0.4 to 78 eV, r²SCAN's closest approach is off by a mean 5.4% (the mark was 5%, the signed mean is +3.7% and the worst 13%), CCSD(T)'s by 5.4% and the ZBL formula's by 9.7%. In its changes between pairs, of a mean 0.61 Å, r²SCAN is off by 21% (the mark was a third), with the right sign in 219 of the 222 over 0.1 Å.", "doubts": ["All the methods lack spin–orbit coupling, which is strong in Pb. In rough tests of six pairs with W, Pt, Pb or Bi (smeared r²SCAN without spin, in the double-zeta basis), it raised the repulsion by 8 to 48% at 2 to 5 eV, and moved it by up to 5% near 35 eV, and by at most 0.6% over 200 eV. So the last few eV are probably too low, and the free atom's spin needn't be the real one's."], "free_atoms_in_r²SCAN": {"Li": {"spin": 1, "highest_filled_level_eV": -3.26}, "Pb": {"spin": 2, "highest_filled_level_eV": -4.2}}, "energies_eV": [{"distance_Å": 0.125, "r²SCAN": 10063.9, "LDA": 10059.8, "PBE0": 10061.9, "ωB97M-V": 10062.4, "Hartree–Fock": 10063.0, "MP2": 10060.1, "CCSD(T)": 10060.3, "ZBL": 11176.4, "Kr–C": 10406.4, "Molière": 9976.3}, {"distance_Å": 0.15, "r²SCAN": 7139.3, "LDA": 7136.0, "PBE0": 7137.8, "ωB97M-V": 7138.0, "Hartree–Fock": 7138.2, "MP2": 7135.3, "CCSD(T)": 7135.5, "ZBL": 8064.8, "Kr–C": 7450.5, "Molière": 7162.0}, {"distance_Å": 0.2, "r²SCAN": 3974.8, "LDA": 3972.3, "PBE0": 3973.9, "ωB97M-V": 3974.1, "Hartree–Fock": 3974.2, "MP2": 3971.3, "CCSD(T)": 3971.5, "ZBL": 4617.3, "Kr–C": 4229.6, "Molière": 4116.1}, {"distance_Å": 0.25, "r²SCAN": 2466.2, "LDA": 2463.2, "PBE0": 2465.6, "ωB97M-V": 2465.9, "Hartree–Fock": 2467.0, "MP2": 2464.2, "CCSD(T)": 2464.4, "ZBL": 2871.9, "Kr–C": 2621.4, "Molière": 2611.8}, {"distance_Å": 0.3, "r²SCAN": 1637.6, "LDA": 1634.3, "PBE0": 1637.2, "ωB97M-V": 1637.6, "Hartree–Fock": 1639.8, "MP2": 1637.2, "CCSD(T)": 1637.3, "ZBL": 1888.9, "Kr–C": 1719.5, "Molière": 1770.3}, {"distance_Å": 0.35, "r²SCAN": 1127.7, "LDA": 1124.5, "PBE0": 1127.4, "ωB97M-V": 1127.7, "Hartree–Fock": 1130.1, "MP2": 1127.8, "CCSD(T)": 1127.8, "ZBL": 1294.8, "Kr–C": 1174.3, "Molière": 1256.0}, {"distance_Å": 0.4, "r²SCAN": 797.0, "LDA": 794.1, "PBE0": 796.8, "ωB97M-V": 796.9, "Hartree–Fock": 799.3, "MP2": 797.2, "CCSD(T)": 797.1, "ZBL": 916.7, "Kr–C": 826.9, "Molière": 920.3}, {"distance_Å": 0.45, "r²SCAN": 578.0, "LDA": 575.2, "PBE0": 577.8, "ωB97M-V": 577.8, "Hartree–Fock": 580.0, "MP2": 578.0, "CCSD(T)": 578.0, "ZBL": 666.2, "Kr–C": 596.8, "Molière": 690.4}, {"distance_Å": 0.5, "r²SCAN": 429.8, "LDA": 427.1, "PBE0": 429.6, "ωB97M-V": 429.6, "Hartree–Fock": 431.8, "MP2": 429.8, "CCSD(T)": 429.8, "ZBL": 494.6, "Kr–C": 439.5, "Molière": 526.9}, {"distance_Å": 0.6, "r²SCAN": 253.3, "LDA": 250.4, "PBE0": 253.1, "ωB97M-V": 253.2, "Hartree–Fock": 255.8, "MP2": 253.4, "CCSD(T)": 253.5, "ZBL": 286.9, "Kr–C": 250.4, "Molière": 318.4}, {"distance_Å": 0.7, "r²SCAN": 157.5, "LDA": 154.7, "PBE0": 157.4, "ωB97M-V": 157.5, "Hartree–Fock": 160.5, "MP2": 157.7, "CCSD(T)": 157.8, "ZBL": 175.3, "Kr–C": 150.2, "Molière": 199.0}, {"distance_Å": 0.8, "r²SCAN": 100.0, "LDA": 97.62, "PBE0": 99.89, "ωB97M-V": 99.88, "Hartree–Fock": 102.6, "MP2": 100.1, "CCSD(T)": 100.2, "ZBL": 111.3, "Kr–C": 93.68, "Molière": 127.2}, {"distance_Å": 0.9, "r²SCAN": 64.33, "LDA": 62.36, "PBE0": 64.21, "ωB97M-V": 64.11, "Hartree–Fock": 66.3, "MP2": 64.31, "CCSD(T)": 64.33, "ZBL": 72.76, "Kr–C": 60.18, "Molière": 82.67}, {"distance_Å": 1.0, "r²SCAN": 42.1, "LDA": 40.46, "PBE0": 42.02, "ωB97M-V": 41.88, "Hartree–Fock": 43.72, "MP2": 42.06, "CCSD(T)": 42.05, "ZBL": 48.73, "Kr–C": 39.54, "Molière": 54.41}, {"distance_Å": 1.1, "r²SCAN": 28.08, "LDA": 26.68, "PBE0": 28.05, "ωB97M-V": 27.87, "Hartree–Fock": 29.57, "MP2": 28.07, "CCSD(T)": 28.03, "ZBL": 33.3, "Kr–C": 26.44, "Molière": 36.18}, {"distance_Å": 1.2, "r²SCAN": 19.06, "LDA": 17.83, "PBE0": 19.05, "ωB97M-V": 18.86, "Hartree–Fock": 20.45, "MP2": 19.06, "CCSD(T)": 19.02, "ZBL": 23.15, "Kr–C": 17.92, "Molière": 24.26}, {"distance_Å": 1.3, "r²SCAN": 13.1, "LDA": 12.0, "PBE0": 13.1, "ωB97M-V": 12.91, "Hartree–Fock": 14.36, "MP2": 13.12, "CCSD(T)": 13.07, "ZBL": 16.35, "Kr–C": 12.28, "Molière": 16.38}, {"distance_Å": 1.4, "r²SCAN": 9.077, "LDA": 8.091, "PBE0": 9.093, "ωB97M-V": 8.892, "Hartree–Fock": 10.12, "MP2": 9.113, "CCSD(T)": 9.06, "ZBL": 11.71, "Kr–C": 8.482, "Molière": 11.13}, {"distance_Å": 1.5, "r²SCAN": 6.063, "LDA": 5.424, "PBE0": 6.243, "ωB97M-V": 6.136, "Hartree–Fock": 7.074, "MP2": 6.149, "CCSD(T)": 6.241, "ZBL": 8.495, "Kr–C": 5.901, "Molière": 7.598}, {"distance_Å": 1.6, "r²SCAN": 3.869, "LDA": 3.445, "PBE0": 4.048, "ωB97M-V": 4.112, "Hartree–Fock": 4.826, "MP2": 3.956, "CCSD(T)": 4.048, "ZBL": 6.238, "Kr–C": 4.129, "Molière": 5.211}, {"distance_Å": 1.8, "r²SCAN": 1.081, "LDA": 0.768, "PBE0": 1.256, "ωB97M-V": 1.302, "Hartree–Fock": 1.922, "MP2": 1.166, "CCSD(T)": 1.25, "ZBL": 3.476, "Kr–C": 2.05, "Molière": 2.479}, {"distance_Å": 2.0, "r²SCAN": -0.395, "LDA": -0.627, "PBE0": -0.221, "ωB97M-V": -0.182, "Hartree–Fock": 0.351, "MP2": -0.304, "CCSD(T)": -0.233, "ZBL": 2.012, "Kr–C": 1.032, "Molière": 1.194}, {"distance_Å": 2.2, "r²SCAN": -1.134, "LDA": -1.31, "PBE0": -0.957, "ωB97M-V": -0.918, "Hartree–Fock": -0.455, "MP2": -1.034, "CCSD(T)": -0.974, "ZBL": 1.202, "Kr–C": 0.525, "Molière": 0.581}], "closest_approach": {"about": "The turning point of a head-on collision with that energy in the centre-of-mass frame, by interpolating each method's energies.", "values": [{"energy_eV": 1, "distance_Å": {"r²SCAN": 1.808, "LDA": 1.776, "PBE0": 1.827, "ωB97M-V": 1.832, "Hartree–Fock": 1.902, "MP2": 1.817, "CCSD(T)": 1.826, "ZBL": 2.274, "Kr–C": 2.009, "Molière": 2.049}, "formulas'_errors_in_%_of_r²SCAN's_distance": {"ZBL": 25.8, "Kr–C": 11.1, "Molière": 13.3}, "of_the_methods_but_Hartree–Fock": {"spread_in_%_of_r²SCAN's_distance": 3.0, "against_ZBL": "all stop the atoms closer together"}}, {"energy_eV": 3, "distance_Å": {"r²SCAN": 1.65, "LDA": 1.626, "PBE0": 1.661, "ωB97M-V": 1.666, "Hartree–Fock": 1.711, "MP2": 1.655, "CCSD(T)": 1.661, "ZBL": 1.853, "Kr–C": 1.691, "Molière": 1.748}, "formulas'_errors_in_%_of_r²SCAN's_distance": {"ZBL": 12.3, "Kr–C": 2.5, "Molière": 6.0}, "of_the_methods_but_Hartree–Fock": {"spread_in_%_of_r²SCAN's_distance": 2.4, "against_ZBL": "all stop the atoms closer together"}}, {"energy_eV": 10, "distance_Å": {"r²SCAN": 1.374, "LDA": 1.346, "PBE0": 1.374, "ωB97M-V": 1.368, "Hartree–Fock": 1.404, "MP2": 1.375, "CCSD(T)": 1.373, "ZBL": 1.449, "Kr–C": 1.355, "Molière": 1.428}, "formulas'_errors_in_%_of_r²SCAN's_distance": {"ZBL": 5.4, "Kr–C": -1.4, "Molière": 3.9}, "of_the_methods_but_Hartree–Fock": {"spread_in_%_of_r²SCAN's_distance": 2.1, "against_ZBL": "all stop the atoms closer together"}}, {"energy_eV": 30, "distance_Å": {"r²SCAN": 1.083, "LDA": 1.071, "PBE0": 1.083, "ωB97M-V": 1.082, "Hartree–Fock": 1.096, "MP2": 1.083, "CCSD(T)": 1.083, "ZBL": 1.128, "Kr–C": 1.068, "Molière": 1.147}, "formulas'_errors_in_%_of_r²SCAN's_distance": {"ZBL": 4.1, "Kr–C": -1.4, "Molière": 5.8}, "of_the_methods_but_Hartree–Fock": {"spread_in_%_of_r²SCAN's_distance": 1.1, "against_ZBL": "all stop the atoms closer together"}}, {"energy_eV": 100, "distance_Å": {"r²SCAN": 0.8, "LDA": 0.795, "PBE0": 0.8, "ωB97M-V": 0.8, "Hartree–Fock": 0.806, "MP2": 0.8, "CCSD(T)": 0.8, "ZBL": 0.825, "Kr–C": 0.786, "Molière": 0.855}, "formulas'_errors_in_%_of_r²SCAN's_distance": {"ZBL": 3.1, "Kr–C": -1.8, "Molière": 6.9}, "of_the_methods_but_Hartree–Fock": {"spread_in_%_of_r²SCAN's_distance": 0.7, "against_ZBL": "all stop the atoms closer together"}}, {"energy_eV": 300, "distance_Å": {"r²SCAN": 0.567, "LDA": 0.565, "PBE0": 0.566, "ωB97M-V": 0.567, "Hartree–Fock": 0.568, "MP2": 0.567, "CCSD(T)": 0.567, "ZBL": 0.591, "Kr–C": 0.567, "Molière": 0.612}, "formulas'_errors_in_%_of_r²SCAN's_distance": {"ZBL": 4.4, "Kr–C": 0.0, "Molière": 8.1}, "of_the_methods_but_Hartree–Fock": {"spread_in_%_of_r²SCAN's_distance": 0.3, "against_ZBL": "all stop the atoms closer together"}}, {"energy_eV": 1000, "distance_Å": {"r²SCAN": 0.3669, "LDA": 0.3665, "PBE0": 0.3669, "ωB97M-V": 0.3669, "Hartree–Fock": 0.3673, "MP2": 0.3669, "CCSD(T)": 0.3669, "ZBL": 0.387, "Kr–C": 0.3724, "Molière": 0.3862}, "formulas'_errors_in_%_of_r²SCAN's_distance": {"ZBL": 5.5, "Kr–C": 1.5, "Molière": 5.3}, "of_the_methods_but_Hartree–Fock": {"spread_in_%_of_r²SCAN's_distance": 0.1, "against_ZBL": "all stop the atoms closer together"}}, {"energy_eV": 3000, "distance_Å": {"r²SCAN": 0.2284, "LDA": 0.2283, "PBE0": 0.2284, "ωB97M-V": 0.2284, "Hartree–Fock": 0.2284, "MP2": 0.2283, "CCSD(T)": 0.2283, "ZBL": 0.2451, "Kr–C": 0.2352, "Molière": 0.2338}, "formulas'_errors_in_%_of_r²SCAN's_distance": {"ZBL": 7.3, "Kr–C": 3.0, "Molière": 2.4}, "of_the_methods_but_Hartree–Fock": {"spread_in_%_of_r²SCAN's_distance": 0.0, "against_ZBL": "all stop the atoms closer together"}}]}, "momentum_transfer_cross_section": {"about": "The classical scattering integral of 1 − cos θ over the impact area, at that energy in the centre-of-mass frame, by our own quadrature. A calculated curve counts only where it's positive, so the pair's attraction is left out. The nuclear stopping is the energy that the moving atom loses to one at rest, integrated over the impact area, and so is that area times half its loss in a head-on collision. It's for the elements' mean masses, and leaves out electronic stopping.", "values": [{"energy_eV": 100, "area_Å²": {"r²SCAN": 2.46, "LDA": 2.42, "PBE0": 2.46, "ωB97M-V": 2.46, "Hartree–Fock": 2.5, "MP2": 2.46, "CCSD(T)": 2.46, "ZBL": 2.61, "Kr–C": 2.37, "Molière": 2.79}, "formulas'_errors_in_%_of_r²SCAN's_area": {"ZBL": 6.0, "Kr–C": -3.9, "Molière": 13.1}, "nuclear_stopping": {"Li on Pb": {"energy_in_the_laboratory_eV": 103, "eV_Å²": {"r²SCAN": 16.0, "ZBL": 16.9}}, "Pb on Li": {"energy_in_the_laboratory_eV": 3086, "eV_Å²": {"r²SCAN": 477.0, "ZBL": 505.0}}}}, {"energy_eV": 300, "area_Å²": {"r²SCAN": 1.31, "LDA": 1.3, "PBE0": 1.31, "ωB97M-V": 1.31, "Hartree–Fock": 1.32, "MP2": 1.31, "CCSD(T)": 1.31, "ZBL": 1.4, "Kr–C": 1.28, "Molière": 1.51}, "formulas'_errors_in_%_of_r²SCAN's_area": {"ZBL": 6.9, "Kr–C": -2.2, "Molière": 15.7}, "nuclear_stopping": {"Li on Pb": {"energy_in_the_laboratory_eV": 310, "eV_Å²": {"r²SCAN": 25.5, "ZBL": 27.2}}, "Pb on Li": {"energy_in_the_laboratory_eV": 9257, "eV_Å²": {"r²SCAN": 760.0, "ZBL": 812.0}}}}, {"energy_eV": 1000, "area_Å²": {"r²SCAN": 0.573, "LDA": 0.572, "PBE0": 0.573, "ωB97M-V": 0.573, "Hartree–Fock": 0.575, "MP2": 0.574, "CCSD(T)": 0.574, "ZBL": 0.632, "Kr–C": 0.584, "Molière": 0.657}, "formulas'_errors_in_%_of_r²SCAN's_area": {"ZBL": 10.3, "Kr–C": 1.9, "Molière": 14.5}, "nuclear_stopping": {"Li on Pb": {"energy_in_the_laboratory_eV": 1033, "eV_Å²": {"r²SCAN": 37.2, "ZBL": 41.0}}, "Pb on Li": {"energy_in_the_laboratory_eV": 30856, "eV_Å²": {"r²SCAN": 1110.0, "ZBL": 1220.0}}}}, {"energy_eV": 3000, "area_Å²": {"r²SCAN": 0.241, "LDA": 0.24, "PBE0": 0.241, "ωB97M-V": 0.241, "Hartree–Fock": 0.241, "MP2": 0.241, "CCSD(T)": 0.241, "ZBL": 0.272, "Kr–C": 0.251, "Molière": 0.26}, "formulas'_errors_in_%_of_r²SCAN's_area": {"ZBL": 13.0, "Kr–C": 4.4, "Molière": 7.9}, "nuclear_stopping": {"Li on Pb": {"energy_in_the_laboratory_eV": 3100, "eV_Å²": {"r²SCAN": 46.8, "ZBL": 52.9}}, "Pb on Li": {"energy_in_the_laboratory_eV": 92568, "eV_Å²": {"r²SCAN": 1400.0, "ZBL": 1580.0}}}}]}, "electronic_states": {"about": "In r²SCAN. The screening is the energy as a share of the bare nuclei's repulsion. The spin is the excess of electrons with one spin over those with the other, or 2S. Where S² is well over S(S + 1), the determinant mixes several spin states, and its spin needn't be the true ground state's. Other methods' spins are given where their lowest configuration's differs. A dipole is positive if the second atom's end is. The next configuration's energy is over the lowest's, and is given only where one that was run lies within 1 eV. It has to differ in its numbers of σ, π, δ or φ electrons, or of doubly filled orbitals.", "values": [{"distance_Å": 0.125, "screening": 0.355, "electrons": "30 σ, 35 π, 16 δ, 4 φ", "spin": 1, "S²": 0.76, "highest_filled_level_eV": -6.17, "dipole_D": -0.09, "next_configuration_eV": 0.99, "starts_tried": 5}, {"distance_Å": 0.15, "screening": 0.302, "electrons": "30 σ, 35 π, 16 δ, 4 φ", "spin": 1, "S²": 0.76, "highest_filled_level_eV": -6.09, "dipole_D": -0.1, "starts_tried": 6}, {"distance_Å": 0.2, "screening": 0.224, "electrons": "30 σ, 35 π, 16 δ, 4 φ", "spin": 1, "S²": 0.76, "highest_filled_level_eV": -6.05, "dipole_D": -0.19, "starts_tried": 6}, {"distance_Å": 0.25, "screening": 0.174, "electrons": "30 σ, 35 π, 16 δ, 4 φ", "spin": 1, "S²": 0.76, "highest_filled_level_eV": -5.98, "dipole_D": -0.36, "starts_tried": 6}, {"distance_Å": 0.3, "screening": 0.139, "electrons": "30 σ, 35 π, 16 δ, 4 φ", "spin": 1, "S²": 0.76, "highest_filled_level_eV": -5.79, "dipole_D": -0.52, "starts_tried": 6}, {"distance_Å": 0.35, "screening": 0.111, "electrons": "30 σ, 35 π, 16 δ, 4 φ", "spin": 1, "S²": 0.76, "highest_filled_level_eV": -5.61, "dipole_D": -0.56, "starts_tried": 6}, {"distance_Å": 0.4, "screening": 0.09, "electrons": "30 σ, 35 π, 16 δ, 4 φ", "spin": 1, "S²": 0.76, "highest_filled_level_eV": -5.51, "dipole_D": -0.51, "starts_tried": 6}, {"distance_Å": 0.45, "screening": 0.0734, "electrons": "30 σ, 35 π, 16 δ, 4 φ", "spin": 1, "S²": 0.76, "highest_filled_level_eV": -5.49, "dipole_D": -0.49, "starts_tried": 6}, {"distance_Å": 0.5, "screening": 0.0607, "electrons": "30 σ, 35 π, 16 δ, 4 φ", "spin": 1, "S²": 0.76, "highest_filled_level_eV": -5.51, "dipole_D": -0.57, "starts_tried": 6}, {"distance_Å": 0.6, "screening": 0.0429, "electrons": "30 σ, 35 π, 16 δ, 4 φ", "spin": 1, "S²": 0.76, "highest_filled_level_eV": -5.48, "dipole_D": -1.17, "starts_tried": 6}, {"distance_Å": 0.7, "screening": 0.0311, "electrons": "30 σ, 35 π, 16 δ, 4 φ", "spin": 1, "S²": 0.76, "highest_filled_level_eV": -5.23, "dipole_D": -2.17, "starts_tried": 9}, {"distance_Å": 0.8, "screening": 0.0226, "electrons": "30 σ, 35 π, 16 δ, 4 φ", "spin": 1, "S²": 0.75, "highest_filled_level_eV": -4.88, "dipole_D": -2.52, "next_configuration_eV": 0.85, "starts_tried": 9}, {"distance_Å": 0.9, "screening": 0.0163, "electrons": "30 σ, 35 π, 16 δ, 4 φ", "spin": 1, "S²": 0.75, "highest_filled_level_eV": -4.62, "dipole_D": -2.22, "spin_in_other_methods": {"Hartree–Fock": 3}, "next_configuration_eV": 0.45, "starts_tried": 9}, {"distance_Å": 1.0, "screening": 0.0119, "electrons": "30 σ, 35 π, 16 δ, 4 φ", "spin": 1, "S²": 0.75, "highest_filled_level_eV": -4.44, "dipole_D": -1.95, "spin_in_other_methods": {"Hartree–Fock": 3}, "next_configuration_eV": 0.38, "starts_tried": 9}, {"distance_Å": 1.1, "screening": 0.00872, "electrons": "30 σ, 35 π, 16 δ, 4 φ", "spin": 1, "S²": 0.75, "highest_filled_level_eV": -4.29, "dipole_D": -1.78, "spin_in_other_methods": {"Hartree–Fock": 3}, "next_configuration_eV": 0.37, "starts_tried": 9}, {"distance_Å": 1.2, "screening": 0.00646, "electrons": "30 σ, 35 π, 16 δ, 4 φ", "spin": 1, "S²": 0.75, "highest_filled_level_eV": -4.16, "dipole_D": -1.68, "spin_in_other_methods": {"Hartree–Fock": 3}, "next_configuration_eV": 0.32, "starts_tried": 9}, {"distance_Å": 1.3, "screening": 0.00481, "electrons": "30 σ, 35 π, 16 δ, 4 φ", "spin": 1, "S²": 0.75, "highest_filled_level_eV": -4.04, "dipole_D": -1.65, "spin_in_other_methods": {"Hartree–Fock": 3}, "next_configuration_eV": 0.2, "starts_tried": 9}, {"distance_Å": 1.4, "screening": 0.00359, "electrons": "30 σ, 35 π, 16 δ, 4 φ", "spin": 1, "S²": 0.75, "highest_filled_level_eV": -3.93, "dipole_D": -1.68, "spin_in_other_methods": {"Hartree–Fock": 3}, "next_configuration_eV": 0.0, "starts_tried": 12}, {"distance_Å": 1.5, "screening": 0.00257, "electrons": "31 σ, 34 π, 16 δ, 4 φ", "spin": 3, "S²": 3.76, "highest_filled_level_eV": -4.01, "dipole_D": -1.63, "spin_in_other_methods": {"LDA": 1, "ωB97M-V": 1}, "next_configuration_eV": 0.26, "starts_tried": 12}, {"distance_Å": 1.6, "screening": 0.00175, "electrons": "31 σ, 34 π, 16 δ, 4 φ", "spin": 3, "S²": 3.76, "highest_filled_level_eV": -4.08, "dipole_D": -2.33, "next_configuration_eV": 0.54, "starts_tried": 12}, {"distance_Å": 1.8, "screening": 0.000549, "electrons": "31 σ, 34 π, 16 δ, 4 φ", "spin": 3, "S²": 3.76, "highest_filled_level_eV": -4.27, "dipole_D": -3.28, "starts_tried": 12}, {"distance_Å": 2.0, "screening": -0.000223, "electrons": "31 σ, 34 π, 16 δ, 4 φ", "spin": 3, "S²": 3.76, "highest_filled_level_eV": -4.28, "dipole_D": -3.91, "starts_tried": 12}, {"distance_Å": 2.2, "screening": -0.000704, "electrons": "31 σ, 34 π, 16 δ, 4 φ", "spin": 3, "S²": 3.76, "highest_filled_level_eV": -4.06, "dipole_D": -4.44, "next_configuration_eV": 0.96, "starts_tried": 13}]}, "convergence_with_the_basis": [{"distance_Å": 0.25, "r²SCAN_eV": {"double_zeta": 2474.7, "triple_zeta": 2466.2, "quadruple_zeta": 2464.6}, "triple_over_quadruple_in_%": 0.1}, {"distance_Å": 0.6, "r²SCAN_eV": {"double_zeta": 255.3, "triple_zeta": 253.3, "quadruple_zeta": 253.0}, "triple_over_quadruple_in_%": 0.1}, {"distance_Å": 1.1, "r²SCAN_eV": {"double_zeta": 28.42, "triple_zeta": 28.08, "quadruple_zeta": 28.03}, "triple_over_quadruple_in_%": 0.2}, {"distance_Å": 1.6, "r²SCAN_eV": {"double_zeta": 3.967, "triple_zeta": 3.869, "quadruple_zeta": 3.853}, "triple_over_quadruple_in_%": 0.4}], "against_VASP": {"about": "How close VASP's PAW files can come. These are other runs than those above: r²SCAN without spin and with Fermi smearing of 0.3 eV, for the pair and its atoms, so that both codes treat spin and occupations alike. The values are free energies. VASP had its PBE-made files, a cubic box of 11 Å and the stated cutoff. Its error is against PySCF with all electrons, and includes those of its frozen cores, its overlapping spheres, its cutoff and its box, and that of PySCF's basis. The box's reached 3.5% in tests with Cs, at 3 eV. VASP's error is given as a percentage only where the all-electron repulsion is over 3 eV. A null is a run that didn't converge or finish, as VASP's may not where its spheres overlap far.", "values": [{"distance_Å": 0.7, "all_electrons_eV": 157.4, "VASP_eV": {"Li and Pb at 400 eV": 38.3, "Li_sv and Pb_d at 500 eV": -17.64, "Li_AE_GW and Pb_sv_GW at 900 eV": 183.2}, "error_in_%": {"Li and Pb at 400 eV": -75.7, "Li_sv and Pb_d at 500 eV": -111.2, "Li_AE_GW and Pb_sv_GW at 900 eV": 16.4}}, {"distance_Å": 0.8, "all_electrons_eV": 99.88, "VASP_eV": {"Li and Pb at 400 eV": 29.77, "Li_sv and Pb_d at 500 eV": null, "Li_AE_GW and Pb_sv_GW at 900 eV": 109.9}, "error_in_%": {"Li and Pb at 400 eV": -70.2, "Li_AE_GW and Pb_sv_GW at 900 eV": 10.0}}, {"distance_Å": 0.9, "all_electrons_eV": 64.16, "VASP_eV": {"Li and Pb at 400 eV": 23.44, "Li_sv and Pb_d at 500 eV": null, "Li_AE_GW and Pb_sv_GW at 900 eV": 67.32}, "error_in_%": {"Li and Pb at 400 eV": -63.5, "Li_AE_GW and Pb_sv_GW at 900 eV": 4.9}}, {"distance_Å": 1.0, "all_electrons_eV": 41.91, "VASP_eV": {"Li and Pb at 400 eV": 18.54, "Li_sv and Pb_d at 500 eV": -36.62, "Li_AE_GW and Pb_sv_GW at 900 eV": 43.06}, "error_in_%": {"Li and Pb at 400 eV": -55.8, "Li_sv and Pb_d at 500 eV": -187.4, "Li_AE_GW and Pb_sv_GW at 900 eV": 2.7}}, {"distance_Å": 1.1, "all_electrons_eV": 27.9, "VASP_eV": {"Li and Pb at 400 eV": 14.62, "Li_sv and Pb_d at 500 eV": -10.54, "Li_AE_GW and Pb_sv_GW at 900 eV": 28.4}, "error_in_%": {"Li and Pb at 400 eV": -47.6, "Li_sv and Pb_d at 500 eV": -137.8, "Li_AE_GW and Pb_sv_GW at 900 eV": 1.8}}, {"distance_Å": 1.2, "all_electrons_eV": 18.87, "VASP_eV": {"Li and Pb at 400 eV": 11.4, "Li_sv and Pb_d at 500 eV": 3.559, "Li_AE_GW and Pb_sv_GW at 900 eV": 19.11}, "error_in_%": {"Li and Pb at 400 eV": -39.6, "Li_sv and Pb_d at 500 eV": -81.1, "Li_AE_GW and Pb_sv_GW at 900 eV": 1.3}}, {"distance_Å": 1.3, "all_electrons_eV": 12.91, "VASP_eV": {"Li and Pb at 400 eV": 8.746, "Li_sv and Pb_d at 500 eV": 9.074, "Li_AE_GW and Pb_sv_GW at 900 eV": 13.09}, "error_in_%": {"Li and Pb at 400 eV": -32.2, "Li_sv and Pb_d at 500 eV": -29.7, "Li_AE_GW and Pb_sv_GW at 900 eV": 1.4}}, {"distance_Å": 1.4, "all_electrons_eV": 8.877, "VASP_eV": {"Li and Pb at 400 eV": 6.586, "Li_sv and Pb_d at 500 eV": 8.981, "Li_AE_GW and Pb_sv_GW at 900 eV": 9.027}, "error_in_%": {"Li and Pb at 400 eV": -25.8, "Li_sv and Pb_d at 500 eV": 1.2, "Li_AE_GW and Pb_sv_GW at 900 eV": 1.7}}, {"distance_Å": 1.5, "all_electrons_eV": 6.097, "VASP_eV": {"Li and Pb at 400 eV": 4.857, "Li_sv and Pb_d at 500 eV": 6.571, "Li_AE_GW and Pb_sv_GW at 900 eV": 6.206}, "error_in_%": {"Li and Pb at 400 eV": -20.3, "Li_sv and Pb_d at 500 eV": 7.8, "Li_AE_GW and Pb_sv_GW at 900 eV": 1.8}}, {"distance_Å": 1.6, "all_electrons_eV": 4.133, "VASP_eV": {"Li and Pb at 400 eV": 3.485, "Li_sv and Pb_d at 500 eV": 4.418, "Li_AE_GW and Pb_sv_GW at 900 eV": 4.205}, "error_in_%": {"Li and Pb at 400 eV": -15.7, "Li_sv and Pb_d at 500 eV": 6.9, "Li_AE_GW and Pb_sv_GW at 900 eV": 1.7}}, {"distance_Å": 1.8, "all_electrons_eV": 1.626, "VASP_eV": {"Li and Pb at 400 eV": 1.49, "Li_sv and Pb_d at 500 eV": 1.702, "Li_AE_GW and Pb_sv_GW at 900 eV": 1.664}}]}, "run_times": ["a free atom's levels in PySCF, in r²SCAN and then Hartree–Fock, to choose its frozen core, 2 runs (1 atoms): 3 to 9 s each on 16 vCPUs (AMD EPYC).", "all-electron runs of a free atom in PySCF: a search of its configurations in r²SCAN, and then LDA, PBE0, ωB97M-V, Hartree–Fock, MP2 and CCSD(T), 2 runs (1 atoms): 7 to 93 s each on 16 vCPUs (AMD EPYC).", "all-electron runs of the pair at each distance in PySCF: a search of its configurations in r²SCAN, and then LDA, PBE0, ωB97M-V, Hartree–Fock, MP2 and CCSD(T) (2 atoms): 1,916 s on 32 vCPUs (Intel Xeon).", "a search of the pair's configurations, in all-electron Hartree–Fock in PySCF (2 atoms): 1,109 s on 16 vCPUs (AMD EPYC).", "all-electron r²SCAN single points without spin in PySCF, of the pair and its atoms (2 atoms): 81 s on 16 vCPUs (Intel Xeon)."]}